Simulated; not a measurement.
{"formula": "Rb2GaB5O10·4H2O", "space_group": "C222_1", "property": "relaxed structure and formation energy", "method": {"name": "r²SCAN", "program": "dft", "known_error": "On oxides and halides in our tests, it missed measured formation enthalpies by 0.07 eV per atom and volumes by 1% on average. Its competing phases and elements may have used any of our builds. Put on one zero, their energies agreed within 0.13 meV per atom in nine of ten, but about one magnetic run in fifty ended in another state."}, "notes": ["The hull is built from a list of measured and predicted phases of these elements, in the same method. Most of those were relaxed by a learned potential and then loosely by DFT, which in a few left the potential's cell as it was.", "The formation energy leaves out zero-point energy, which matters with so much hydrogen.", "A label such as H1 counts that element's sites, in the structure's order.", "Our list of phases has no other structure of this formula, so none was compared.", "The gap in r²SCAN is typically 20 to 30% too narrow, by our tests."], "structure": {"cell": {"a": 9.388, "b": 10.6, "c": 13.898}, "sites": [["Rb", "8c", 0.1487, 0.2364, 0.3444], ["Ga", "4a", 0.6292, 0, 0], ["H", "8c", 0.0653, 0.5009, 0.2162], ["H", "8c", 0.1185, 0.0177, 0.2062], ["H", "8c", 0.1607, 0.066, 0.1067], ["H", "8c", 0.1743, 0.4309, 0.4956], ["B", "4b", 0, 0.7973, 0.25], ["B", "8c", 0.0234, 0.2819, 0.5818], ["B", "8c", 0.1743, 0.1097, 0.6318], ["O", "4a", 0.2571, 0, 0], ["O", "4b", 0, 0.4458, 0.25], ["O", "8c", 0.0077, 0.3641, 0.9901], ["O", "8c", 0.0425, 0.2821, 0.8313], ["O", "8c", 0.1214, 0.121, 0.7232], ["O", "8c", 0.1149, 0.0934, 0.1658], ["O", "8c", 0.1302, 0.1942, 0.5611], ["O", "8c", 0.2311, 0.4827, 0.1112]], "relaxed_in": "r²SCAN", "before_relaxation": {"source": "a calculated one from the Materials Project", "space_group": "C222_1", "cell": {"a": 9.585, "b": 10.705, "c": 13.979}, "sites": [["Rb", "8c", 0.1483, 0.2325, 0.3437], ["Ga", "4a", 0.6278, 0, 0], ["H", "8c", 0.0649, 0.4998, 0.2163], ["H", "8c", 0.1217, 0.0197, 0.2031], ["H", "8c", 0.1661, 0.0768, 0.1056], ["H", "8c", 0.1782, 0.4339, 0.4838], ["B", "4b", 0, 0.7994, 0.25], ["B", "8c", 0.0236, 0.2821, 0.5818], ["B", "8c", 0.1736, 0.1102, 0.6313], ["O", "4a", 0.2535, 0, 0], ["O", "4b", 0, 0.4446, 0.25], ["O", "8c", 0.0061, 0.3647, 0.9901], ["O", "8c", 0.0423, 0.2801, 0.8314], ["O", "8c", 0.1193, 0.1186, 0.7225], ["O", "8c", 0.1197, 0.0989, 0.166], ["O", "8c", 0.1298, 0.1949, 0.5606], ["O", "8c", 0.2307, 0.4804, 0.1108]]}}, "values": {"formation_energy_eV_per_atom": -1.926, "energy_above_hull_meV_per_atom": 13, "cohesive_energy_eV_per_atom": 5.05, "band_gap_eV": 5.72, "gap_is_direct": true, "least_direct_gap_eV": 5.72, "density_g_per_cm3": 2.53, "volume_Å3_per_atom": 11.52, "magnetic_order": "none", "dimensions_of_bonding": 3, "is_polar": false, "nearest_neighbours_Å": {"H–O": 0.97, "B–O": 1.35, "Ga–O": 1.83, "Rb–O": 2.91}, "neighbours": {"Rb": "9 O (8 at 2.91 to 3.13 and 1 at 3.64 Å) [2 more O at 3.91 to 3.95 Å]", "Ga": "4 O (2 at 1.83 and 2 at 1.84 Å) [GaO₄ tetrahedron, angles 103 to 117°]", "H1": "1 O at 0.97 Å, facing 1 O at 2.14 Å (O–H···O 137°)", "H2, H3 and H4": "1 O at 0.97 to 0.98 Å, facing 1 O at 1.77 to 1.87 Å (O–H···O 152 to 178°)", "B1": "4 O (2 at 1.46 and 2 at 1.48 Å)", "B2 and B3": "3 O at 1.35 to 1.40 Å", "O1": "2 H at 0.98 Å (98° apart) and 2 Rb at 3.64 Å (Rb–O–Rb 152°)", "O2 and O6": "2 H at 0.97 to 0.98 Å (103 to 106° apart) and 2 Rb at 2.91 to 2.93 Å (Rb–O–Rb 82°)", "O3 and O8": "1 B at 1.35 to 1.36 Å, 1 Ga at 1.83 to 1.84 Å (B–O–Ga 127 to 134°) and 1 Rb at 2.98 to 3.05 Å", "O4, O5 and O7": "2 B at 1.36 to 1.48 Å (120 to 124° apart) and 1 Rb at 2.91 to 3.13 Å"}, "shortest_distances_of_other_pairs_Å": {"Rb–B": 3.54, "Rb–Rb": 3.83, "Rb–Ga": 3.91}, "lowest_mixture_of_other_formulas": [{"formula": "Rb2B4O5(OH)4·H2O", "space_group": "P-1", "share_of_atoms": 0.611, "formation_energy_eV_per_atom": -1.958, "structure_is_by_analogy": true}, {"formula": "RbB5O7(OH)2·H2O", "space_group": "P2_1/c", "share_of_atoms": 0.222, "formation_energy_eV_per_atom": -2.145, "structure_is_by_analogy": true}, {"formula": "GaO(OH)", "space_group": "Pnma", "share_of_atoms": 0.089, "formation_energy_eV_per_atom": -1.723, "structure_is_from": "the Materials Project"}, {"formula": "Ga(OH)3", "space_group": "R-3", "share_of_atoms": 0.078, "formation_energy_eV_per_atom": -1.44, "structure_is_from": "the Materials Project"}], "energy_above_that_mixture_meV_per_atom": 13}, "notes_on_the_results": {"notes": ["DFT reaches this structure both by itself and after a learned potential has taken the relaxation's first steps. No distortion of lower symmetry was looked for, except any that an order of spins or orbitals brings, so the crystal may be unstable against one.", "Through its 4 O, Ga shares corners with 4 B. Through its 4 O, B1 shares corners with 4 B (B–O–B 124°). Through their 3 O, B2 and B3 each share corners with 1 Ga and 2 B (B–O–B 120 to 124°). That count leaves out Rb.", "The formation energy is relative to bcc Rb, α-Ga, H₂ molecules, α-rhombohedral B and O₂ molecules.", "The relaxed crystal is itself among the listed phases, one from the Materials Project, and the Materials Project or the COD lists a sample in its space group.", "No moments survive from a start with parallel spins.", "The band gap is direct, at Γ."]}, "run_times": {"relaxation_and_ground_state": ["The learned potential PET-MAD, first guess at the structure, which DFT may not use (60 atoms): 16 s on 4 vCPUs (AMD EPYC).", "r²SCAN single point, 3 runs (60 atoms): from 21 s (16 k-points, spin-polarised) to 28 s (72 k-points) on 16 vCPUs (AMD EPYC), summing to 71 s.", "r²SCAN relaxation, 2 runs (60 atoms): 21 s (16 k-points, 5 steps) and 21 s (8 k-points, 6 steps) on 16 vCPUs (AMD EPYC).", "r²SCAN single point with band energies, 2 runs (60 atoms, 16 k-points): 16 s (bands at 5 k-points) and 37 s (bands at 44 k-points) on 16 vCPUs (AMD EPYC).", "Together these used 45 vCPU-minutes."]}}